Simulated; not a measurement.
{"material": "amorphous SiO₂/largely crystalline HfO₂ with an oxide layer of 75% Sn and 25% Nb", "family": "dipole layers between amorphous silica and largely crystalline hafnia", "design": {"dopant": "Sn", "codopant": "Nb", "share": 25}, "added_cations_1e14_per_cm2": {"Nb": 1.81, "Sn": 5.44}, "method": "Learned potentials made this structure. NEP89 quenched the two films, and PET-MAD relaxed them, and then, with every mass set to 25 u, melted the middle of the stack at 5000 K, held it at 3200 K for 4.5 ps, cooled it to 1400 K in 9 ps and then to 100 K, and relaxed it. r²SCAN at 500 eV (PAW, Γ point, dipole correction) then relaxed it for up to 12 steps, towards 0.12 eV/Å. Atoms tagged 0 stayed where the potentials put them, and those tagged 2 moved as one body. The undoped stacks' and crystalline oxides' values were calculated beforehand in the DFT code, with the same PAW files. A threshold shift is the vacuum step of a blank, which is the same stack with a layer of HfO₂, less this stack's.", "check_against_measurements": "This method missed its check: for six elements, differences between mean shifts were 0.32 V off, where 0.25 was allowed and predicting no change gives 0.44. That supports a large change's direction, and not its size. The other quantities are unchecked. No measured shift was compared for Nb. No measured shift was compared for Sn.", "limits": "There is no silicon channel, gate metal or fixed charge, and the layer was put at the interface by hand. The potentials have no explicit long-range electrostatics. PET-MAD's energies favour large dipoles more than r²SCAN's do, so it probably exaggerates differences between layers. The slab's free faces can set its gap. The melt's height is fixed by an assumed volume for each oxide, which the added thickness mostly repeats.", "note": "This is one small glass. Its step scatters from glass to glass by 0.6 to 1.2 V, depending on the layer, so only the mean of many is a prediction. A state's shares are as the DFT code divides it among the atoms, and another division would give other shares.", "zero_of_the_shifts": "The blank only adds HfO₂ to HfO₂, which should shift nothing, yet its vacuum step lies 0.26 ± 0.05 V from that of the stack with no layer, for an unknown cause. So the zero of these shifts is unsure by about that much, and those from the blank were mostly more negative than the measured ones. This layer's mean shift is negative from the blank and positive from the stack with no layer, so the calculation doesn't show which way it moves a threshold.", "threshold_shift_of_all_cells_V": {"mean": -0.129, "standard_error": 0.076, "cells": 112, "mean_from_the_stack_with_no_layer": 0.129}, "r2SCAN": {"vacuum_step_hafnia_less_silica_eV": 0.447, "slab_gap_eV": 1.965, "highest_filled_state_shares": {"Si": 0.0, "O": 0.95, "Hf": 0.05, "Sn": 0.0, "Nb": 0.0}, "lowest_empty_state_shares": {"Si": 0.22, "O": 0.53, "Hf": 0.0, "Sn": 0.21, "Nb": 0.03}, "threshold_shift_V": -2.538, "largest_force_left_eV_per_angstrom": 0.063, "dopants": {"Nb": {"effective_coordination_number": 5.1, "oxygen_bond_angstrom": 1.938, "share_of_its_oxygens_on_Si": 0.09, "share_of_its_oxygens_on_Hf": 0.64}, "Sn": {"effective_coordination_number": 4.57, "oxygen_bond_angstrom": 2.013, "share_of_its_oxygens_on_Si": 0.27, "share_of_its_oxygens_on_Hf": 0.62}}, "Si_O_Si_bridges": 39, "oxygens_on_one_Si": 17, "O_O_bonds": 0}, "structure_from_the_learned_potentials": {"cell_angstrom": [10.5, 10.5, 30.0], "elements": "Si O Si Si Si O O O O Si O O Si O O O O O Si O O Si O O Si Si O Si O Si O O O O Si O O Si O Si O O O Si Si O Si Si Si O Si O O O Si O O O O O O O O Si O O O O O Si O O O Hf Hf Hf Hf Hf Hf O Hf O Hf O O O O O Hf Hf O O O O Hf O O O Hf O O O O O Hf O O O O Hf Hf Hf Hf O O O O O O O O Hf O Hf O O O Hf O O O O Hf O O O O Hf O Hf O O Hf O Sn O O Sn O Sn Sn O O Nb O O O O O Sn O O O O O Sn Nb O O", "tags": "1111011000111011111000110010011000100100011110010011110001100100001101111212212111112121222112222111121212112122121122111121122111221122222212221111111111111111111111111", "positions_angstrom": [[1.356, 9.608, 16.186], [5.912, 9.748, 13.218], [4.931, 9.174, 12.103], [2.58, 7.794, 9.639], [8.864, 7.868, 6.615], [10.021, 2.38, 12.111], [1.856, 7.128, 10.931], [5.533, 2.681, 6.952], [7.373, 4.471, 6.312], [2.384, 2.802, 9.168], [0.106, 6.499, 18.918], [9.362, 4.209, 10.543], [5.028, 5.981, 11.866], [10.433, 10.126, 8.843], [3.107, 9.34, 9.634], [8.81, 1.217, 10.059], [9.042, 7.532, 13.88], [3.251, 1.577, 9.897], [8.259, 7.429, 9.637], [9.747, 3.645, 5.663], [7.304, 3.575, 8.756], [9.928, 2.061, 6.043], [5.306, 7.595, 11.698], [7.21, 4.976, 15.822], [4.35, 5.27, 9.072], [6.373, 3.944, 7.462], [0.681, 9.415, 12.284], [0.784, 9.171, 7.831], [3.167, 4.187, 8.953], [1.943, 6.051, 12.164], [1.076, 4.691, 11.885], [6.188, 0.344, 5.933], [8.029, 0.079, 7.779], [1.421, 7.861, 8.516], [0.184, 3.55, 11.207], [2.064, 2.247, 7.704], [4.922, 0.519, 8.286], [3.235, 1.938, 13.765], [10.311, 8.581, 6.694], [8.949, 4.845, 6.445], [3.718, 6.763, 9.151], [3.971, 7.044, 15.068], [7.929, 0.689, 18.556], [8.486, 4.547, 9.286], [4.075, 0.181, 9.652], [1.906, 10.106, 7.148], [2.13, 1.106, 6.571], [8.656, 1.566, 11.649], [5.07, 1.144, 6.786], [5.334, 5.141, 7.803], [2.002, 9.816, 13.129], [3.354, 9.148, 12.526], [6.078, 5.22, 12.844], [7.783, 5.952, 9.827], [7.746, 10.481, 6.173], [3.649, 1.097, 5.987], [9.071, 6.394, 5.94], [5.204, 5.165, 10.442], [2.648, 2.842, 14.962], [9.815, 1.931, 7.672], [0.899, 1.515, 5.572], [5.188, 3.822, 20.349], [9.45, 4.824, 8.002], [9.256, 0.728, 8.611], [8.181, 7.773, 8.1], [7.981, 8.925, 5.733], [3.509, 5.682, 12.325], [2.146, 0.945, 13.052], [8.751, 1.072, 5.456], [5.267, 7.694, 15.816], [8.696, 8.345, 10.791], [1.038, 2.935, 9.997], [7.154, 8.814, 18.764], [7.102, 9.145, 24.115], [6.01, 0.201, 14.97], [8.852, 6.561, 23.016], [5.35, 1.309, 23.014], [3.674, 5.055, 20.484], [5.35, 6.558, 23.017], [1.88, 1.048, 20.892], [5.362, 7.565, 19.147], [9.06, 6.361, 20.948], [0.101, 5.113, 20.42], [10.056, 9.099, 18.658], [1.849, 10.44, 24.485], [7.334, 2.491, 11.723], [0.105, 5.152, 22.537], [1.81, 6.321, 20.875], [0.102, 9.148, 24.116], [1.85, 6.559, 23.021], [0.098, 10.402, 22.532], [1.67, 9.055, 20.393], [10.338, 10.048, 16.106], [3.599, 10.397, 22.53], [0.102, 3.896, 24.118], [7.102, 2.422, 22.726], [1.849, 2.746, 24.541], [5.43, 9.058, 20.606], [8.924, 2.403, 19.114], [3.406, 1.37, 18.858], [5.492, 1.955, 16.725], [8.852, 7.997, 24.543], [7.739, 10.398, 15.734], [5.35, 10.438, 24.486], [7.092, 10.259, 20.358], [0.102, 7.678, 22.726], [9.815, 5.413, 15.614], [2.0, 3.767, 20.396], [8.849, 10.438, 24.49], [3.76, 10.3, 20.359], [8.852, 1.31, 23.015], [3.602, 9.145, 24.114], [10.466, 10.153, 20.423], [1.851, 7.999, 24.544], [5.407, 0.985, 20.844], [5.441, 7.049, 17.25], [7.103, 10.395, 22.53], [3.6, 7.672, 22.728], [1.898, 2.826, 17.419], [8.832, 1.126, 20.874], [5.086, 9.296, 15.965], [3.468, 1.769, 16.584], [0.101, 2.43, 22.723], [2.089, 6.817, 15.359], [1.619, 8.13, 16.912], [7.102, 7.672, 22.727], [8.848, 5.188, 24.487], [1.954, 7.61, 19.03], [8.793, 3.821, 20.625], [8.769, 9.011, 20.783], [5.351, 2.746, 24.54], [3.597, 5.145, 22.534], [8.765, 7.522, 19.311], [0.187, 1.185, 18.999], [7.099, 5.146, 22.532], [3.6, 2.423, 22.726], [5.349, 5.187, 24.49], [3.6, 3.894, 24.117], [8.853, 2.746, 24.543], [1.848, 1.311, 23.012], [5.203, 6.396, 20.914], [5.351, 7.997, 24.541], [7.101, 3.894, 24.115], [1.851, 5.189, 24.497], [8.712, 9.771, 17.26], [4.102, 0.931, 14.706], [1.378, 6.642, 13.523], [9.329, 8.982, 12.674], [6.599, 7.405, 14.921], [6.964, 4.65, 20.366], [6.097, 3.267, 13.012], [7.13, 6.259, 19.223], [3.665, 8.85, 18.892], [1.77, 2.243, 19.289], [0.056, 3.775, 18.803], [1.821, 9.178, 14.64], [5.103, 10.217, 10.828], [7.292, 3.471, 18.532], [9.185, 2.751, 16.838], [7.149, 3.12, 16.522], [4.234, 2.677, 12.709], [8.615, 7.603, 16.952], [8.507, 0.224, 12.535], [3.5, 6.292, 18.924], [1.838, 5.286, 16.484], [0.305, 4.067, 16.752], [8.255, 6.547, 15.452], [2.37, 0.174, 16.751], [6.819, 2.336, 14.571]]}, "structure_after_r2SCAN": {"cell_angstrom": [10.5, 10.5, 30.0], "elements": "Si O Si Si Si O O O O Si O O Si O O O O O Si O O Si O O Si Si O Si O Si O O O O Si O O Si O Si O O O Si Si O Si Si Si O Si O O O Si O O O O O O O O Si O O O O O Si O O O Hf Hf Hf Hf Hf Hf O Hf O Hf O O O O O Hf Hf O O O O Hf O O O Hf O O O O O Hf O O O O Hf Hf Hf Hf O O O O O O O O Hf O Hf O O O Hf O O O O Hf O O O O Hf O Hf O O Hf O Sn O O Sn O Sn Sn O O Nb O O O O O Sn O O O O O Sn Nb O O", "tags": "1111011000111011111000110010011000100100011110010011110001100100001101111212212111112121222112222111121212112122121122111121122111221122222212221111111111111111111111111", "positions_angstrom": [[1.436, 9.795, 16.163], [5.982, 9.805, 13.175], [4.981, 9.222, 12.086], [2.587, 7.805, 9.636], [8.864, 7.868, 6.615], [10.052, 2.444, 12.11], [1.868, 7.168, 10.938], [5.533, 2.681, 6.952], [7.373, 4.471, 6.312], [2.384, 2.802, 9.168], [0.24, 6.772, 18.901], [9.402, 4.272, 10.534], [5.067, 6.04, 11.843], [10.433, 10.126, 8.843], [3.12, 9.348, 9.616], [8.836, 1.255, 10.052], [9.165, 7.599, 13.85], [3.245, 1.579, 9.893], [8.251, 7.45, 9.648], [9.747, 3.645, 5.663], [7.304, 3.575, 8.756], [9.928, 2.061, 6.043], [5.34, 7.651, 11.645], [7.28, 5.137, 15.771], [4.35, 5.27, 9.072], [6.373, 3.944, 7.462], [0.746, 9.547, 12.256], [0.784, 9.171, 7.831], [3.167, 4.187, 8.953], [1.987, 6.11, 12.189], [1.116, 4.75, 11.9], [6.188, 0.344, 5.933], [8.029, 0.079, 7.779], [1.421, 7.861, 8.516], [0.216, 3.616, 11.216], [2.064, 2.247, 7.704], [4.922, 0.519, 8.286], [3.345, 2.064, 13.731], [10.311, 8.581, 6.694], [8.949, 4.845, 6.445], [3.718, 6.763, 9.151], [4.098, 7.222, 15.052], [8.064, 0.979, 18.506], [8.485, 4.557, 9.292], [4.08, 0.192, 9.652], [1.906, 10.106, 7.148], [2.13, 1.106, 6.571], [8.692, 1.632, 11.641], [5.07, 1.144, 6.786], [5.334, 5.141, 7.803], [2.077, 9.933, 13.102], [3.406, 9.212, 12.508], [6.153, 5.321, 12.806], [7.779, 5.966, 9.813], [7.746, 10.481, 6.173], [3.649, 1.097, 5.987], [9.071, 6.394, 5.94], [5.215, 5.186, 10.434], [2.745, 3.0, 14.89], [9.815, 1.931, 7.672], [0.899, 1.515, 5.572], [5.329, 4.136, 20.344], [9.45, 4.824, 8.002], [9.256, 0.728, 8.611], [8.181, 7.773, 8.1], [7.981, 8.925, 5.733], [3.556, 5.744, 12.319], [2.269, 1.051, 13.019], [8.751, 1.072, 5.456], [5.396, 7.871, 15.806], [8.742, 8.359, 10.79], [1.05, 2.977, 10.001], [7.303, 9.105, 18.71], [7.236, 9.478, 24.097], [6.127, 0.322, 14.893], [8.986, 6.894, 22.998], [5.484, 1.642, 22.995], [3.807, 5.364, 20.475], [5.484, 6.891, 22.999], [2.036, 1.371, 20.863], [5.482, 7.855, 19.128], [9.21, 6.669, 20.931], [0.239, 5.41, 20.408], [10.194, 9.384, 18.636], [1.983, 10.773, 24.466], [7.38, 2.567, 11.7], [0.239, 5.485, 22.519], [1.946, 6.638, 20.851], [0.235, 9.481, 24.098], [1.984, 6.892, 23.002], [0.232, 10.734, 22.514], [1.787, 9.363, 20.389], [10.415, 10.22, 16.057], [3.733, 10.73, 22.511], [0.235, 4.228, 24.1], [7.236, 2.755, 22.708], [1.982, 3.079, 24.523], [5.585, 9.367, 20.564], [9.054, 2.683, 19.104], [3.521, 1.644, 18.797], [5.593, 2.188, 16.707], [8.986, 8.33, 24.525], [7.839, 10.554, 15.697], [5.484, 10.771, 24.468], [7.224, 10.566, 20.338], [0.236, 8.011, 22.707], [9.899, 5.56, 15.625], [2.145, 4.074, 20.359], [8.983, 10.771, 24.472], [3.91, 10.617, 20.341], [8.986, 1.643, 22.997], [3.735, 9.478, 24.096], [10.589, 10.444, 20.418], [1.985, 8.332, 24.526], [5.542, 1.302, 20.801], [5.587, 7.247, 17.246], [7.237, 10.728, 22.512], [3.734, 8.004, 22.71], [2.001, 3.031, 17.353], [8.95, 1.44, 20.845], [5.2, 9.478, 15.948], [3.573, 1.966, 16.563], [0.234, 2.762, 22.705], [2.215, 7.03, 15.356], [1.736, 8.339, 16.905], [7.236, 8.005, 22.708], [8.982, 5.52, 24.469], [2.082, 7.906, 19.047], [8.938, 4.134, 20.594], [8.891, 9.316, 20.758], [5.485, 3.079, 24.522], [3.731, 5.478, 22.516], [8.907, 7.796, 19.3], [0.322, 1.468, 18.998], [7.232, 5.479, 22.514], [3.734, 2.756, 22.708], [5.483, 5.52, 24.472], [3.734, 4.227, 24.099], [8.986, 3.079, 24.525], [1.982, 1.644, 22.994], [5.312, 6.723, 20.888], [5.485, 8.33, 24.522], [7.235, 4.226, 24.097], [1.985, 5.522, 24.478], [8.801, 10.001, 17.262], [4.237, 1.1, 14.688], [1.463, 6.743, 13.54], [9.407, 9.065, 12.672], [6.722, 7.59, 14.9], [7.106, 4.941, 20.373], [6.186, 3.377, 13.015], [7.263, 6.548, 19.237], [3.79, 9.147, 18.89], [1.894, 2.535, 19.274], [0.21, 4.029, 18.78], [1.892, 9.32, 14.618], [5.133, 10.246, 10.798], [7.424, 3.746, 18.514], [9.303, 2.957, 16.828], [7.26, 3.305, 16.53], [4.344, 2.77, 12.648], [8.74, 7.794, 16.94], [8.548, 0.292, 12.531], [3.622, 6.581, 18.897], [1.942, 5.49, 16.444], [0.429, 4.256, 16.727], [8.355, 6.71, 15.474], [2.459, 0.375, 16.682], [6.95, 2.468, 14.552]]}, "run_times": ["melt and quench of 2 cells with the learned potential PET-MAD, 64 runs (169 atoms): 3,264 to 5,570 s each on 4 vCPUs (AMD EPYC, Intel Xeon).", "r²SCAN relaxation, 126 runs (169 atoms): 157 to 1,310 s each on 16 vCPUs (AMD EPYC, Intel Xeon).", "HSE06 single point, 3 runs (169 atoms): 434 to 859 s each on 16 vCPUs (AMD EPYC, Intel Xeon)."]}